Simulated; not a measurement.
{"what": "the N 1s XPS line, atom by atom", "series": ["the N 1s line in this stack, by the atom's bonds and depth, with typical atoms of the commonest and the most unlike bondings", "the core lines of Al₂O₃ on GaN(0001) and of stacks of the same bonding, by the channel's share of Al", "the N 1s line of N in each bonding at an interface, from that of the GaN there, by the stack"], "stack": "Al₂O₃ on GaN(0001)", "model": "The clean cell has 285 atoms and is 11.5 × 11.5 Å in the plane. It repeats 13 Å of GaN and 11 Å of amorphous Al₂O₃, with no vacuum. The cell is a periodic stack of 13 Å of GaN(0001), at its own r²SCAN lattice in the plane, and 11 Å of amorphous Al₂O₃, of about 3.2 g/cm³. The channel's two faces have 14 Ga–O, 12 N–Al, 3 N–H and 1 Ga–H bonds. The film has just enough oxygen to close every shell. The learned potentials NEP89 and PET-MAD melted the film and cooled it over about 110 ps, with restraints that kept the faces' chosen bonds, the layers and a small dipole, and hindered its crystallising. It was chosen from several such quenches for a clean gap and a weak field in the channel, in r²SCAN. r²SCAN made and undid 24 defects in it, to let it settle, and relaxed its atoms and its period. A real interface has many local structures, and this is only one model. The disorder of so small a cell leaves a built-in field of about 0.9 V/nm in the film, in HSE06, which shifts its levels with depth. The Al₂O₃ has partly ordered, following the crystal, with its O in five planes, so it is no true glass, though its band edges are taken as the glass's.", "method": "XPS binding energies by ΔSCF in VASP 6.6.1, with plane waves to 420 eV and PAW potentials, in the screened hybrid HSE06, the meta-GGA r²SCAN and the GGA PBEsol, each self-consistent. A binding energy is the total energy with one core electron taken from one atom, less the ground state's, with the atoms held. The valence electrons relax about the hole. The hole is spherical and has no spin, and the other core electrons are frozen, so there are no multiplets, spin–orbit splittings, satellites or widths. The structures were relaxed beforehand in our DFT code's HSE06. The runs have the one k-point (¼, ¼, ¼). The electron leaves the cell, and the hole's periodic images are removed by this study's own solution of Komsa and Pasquarello's model, with the layers' calculated optical permittivities. That leaves a lone hole at its nearest interface, with the thick layer on each side going on for ever, and with any layer of under 8.5 Å between them as it is. No layer has free carriers. The PAW files are Al_GW, Ga_d, H, N and O. VASP's warning from BRMIX comes once, as a charged cell's run starts from neutral atoms' densities, and is harmless there. Where mixing didn't settle, a run went on by direct minimisation, and any error from FEXCP is that first try's.", "known_errors": "Against measurements, this study's HSE06 values (r²SCAN's at metals) were off on average by 0.32 eV (28.4%) in 55 shifts of atoms at interfaces or defects (with the right sign in 50 of the 51 of 0.3 eV or more), 0.33 eV (12.1%) in 16 shifts between layers (with the right sign in 16 of the 16 of 0.3 eV or more) and 0.42 eV (42% of a typical shift of 1 eV) in 38 lines counted from another element's or from a metal's Fermi level. Our marks are 25% with nine right signs in ten for each of the first two groups, and 0.5 eV for the third. By those, the first misses. Without GeO₂'s values, whose miss led us to change Ge's PAW file, the first group was 0.29 eV (26.6%) off, and the first misses. 49 more measured values have no calculated one. A measured peak's assignment to a bonding is itself often inferred, and some were measured on another shell, as Ga's and Ge's 3d. As a test of the frozen core, HSE06's shifts between gas molecules were set against all-electron ΔSCF in PySCF: N 1s was, on average over 5 shifts, 0.07 eV (2%) off. In r²SCAN, a cell of twice the area moved six shifts in three clean stacks by up to 0.04 eV (4% of a shift of 1 eV), and a 4 × 4 mesh of k-points by up to 0.01. A shift between two layers includes this model's interface dipole. Its error can only be judged from the band offsets, which have the functional's own error too. In our DFT code's HSE06 its barrier for holes from GaN into amorphous Al₂O₃, at its (0001) face, is 0.65 eV (60%) under the median of 5 laboratories' measurements, which span 1.4 eV. In our DFT code's HSE06 its barrier for holes from GaN into amorphous Al₂O₃, at its (000-1) face, is 0.56 eV (28%) under one laboratory's measurement.", "conventions": "A shift is positive where the binding energy is higher, and counts from a layer's mean line in the clean stack: N 1s from that of the GaN. A mean line is that of the layer's regular inner atoms, with their mean initial state and the mean screening of up to three of them. A shift's initial-state part is that of the core's Kohn–Sham level in the ground state, and its final-state part is the rest, which comes from how the hole is screened. Each binding energy is calculated as a difference from the same line in a gas, and put on an absolute scale by the measured N 1s at 405.56 eV in NH₃ (as given in Huang, J. Chem. Theory Comput., 20, 7990, 2024). A shift uses no measured value. The valence edge of GaN is its bulk's, at the layer's middle in the clean stack, in each functional's own bands, and a crystal's includes spin–orbit coupling. Its distance from this cell's last filled level is our DFT code's, with r²SCAN's for PBEsol. A measurement from the Fermi level is higher by that level's height over the edge. An IAO charge is an atom's charge in our DFT code's intrinsic atomic orbitals, in HSE06, without the hole. Atoms keep their numbers in the clean stack. A depth counts from the plane that divides two layers, which an interface's own atoms can lie on either side of. Interface 1 is the Ga face, (0001), of GaN under Al₂O₃. Interface 2 is the N face, (000-1), of GaN under Al₂O₃.", "mean_lines": [{"line": "N 1s", "layer": "GaN", "inner_atoms": 45, "of_which_a_hole_counts_in_the_mean": 1, "shift_eV": "the zero", "N 1s binding energy from the valence edge of GaN, eV": {"HSE06": 395.28, "r²SCAN": 395.74, "PBEsol": 396.2}, "standard_deviation_of_their_initial_state_shifts_in_PBEsol_eV": 0.04, "slope_of_the_layer's_initial_state_shifts_along_z_in_PBEsol_eV_per_nm": -0.08, "part of the line that is screening by the other layers, in the continuum model, eV": 0.04}], "atoms_with_a_hole": [{"atom": "N125", "place": "1.5 Å into the GaN from interface 1", "bonds_angstrom": {"Ga143": 1.94, "Ga136": 1.95, "Ga139": 1.961, "Ga110": 1.966}, "iao_charge": -0.85, "N 1s shift, eV": {"HSE06": 0.03, "r²SCAN": 0.02, "PBEsol": 0.02}, "parts_of_PBEsol's_shift_eV": {"initial_state": -0.03, "final_state": 0.05}}, {"atom": "N4", "place": "1.1 Å into the GaN from interface 2", "bonds_angstrom": {"H167": 1.018, "Ga22": 1.952, "Ga19": 1.952, "Ga18": 1.954}, "iao_charge": -0.82, "N 1s shift, eV": {"HSE06": 0.91, "r²SCAN": 0.94, "PBEsol": 0.82}, "parts_of_PBEsol's_shift_eV": {"initial_state": 0.28, "final_state": 0.54}}, {"atom": "N14", "place": "1.1 Å into the GaN from interface 2", "bonds_angstrom": {"Al208": 1.829, "Ga19": 1.929, "Ga30": 1.941, "Ga29": 1.956}, "iao_charge": -0.93, "N 1s shift, eV": {"HSE06": -0.03, "r²SCAN": -0.04, "PBEsol": -0.05}, "parts_of_PBEsol's_shift_eV": {"initial_state": -0.34, "final_state": 0.29}}, {"atom": "N70", "place": "6.2 Å into the GaN from interface 2", "bonds_angstrom": {"Ga85": 1.943, "Ga88": 1.948, "Ga84": 1.951, "Ga55": 1.956}, "iao_charge": -0.85, "N 1s shift, eV": {"HSE06": 0.0, "r²SCAN": 0.0, "PBEsol": 0.0}, "parts_of_PBEsol's_shift_eV": {"initial_state": 0.0, "final_state": 0.0}}], "agreement_of_the_functionals_on_those_shifts": {"margin": 0.1, "all methods": {"on_each_atom's_sign": {"agree": 1, "disagree": 0, "too_close_to_tell": 3}, "on_each_pair's_order": {"agree": 3, "disagree": 0, "too_close_to_tell": 3}}, "r²SCAN against HSE06": {"on_each_atom's_sign": {"agree": 1, "disagree": 0, "too_close_to_tell": 3}, "on_each_pair's_order": {"agree": 3, "disagree": 0, "too_close_to_tell": 3}, "mean_difference": 0.0025, "mean_absolute_difference_as_percent_of_the_mean_size": 5.2, "mean_absolute_difference_in_changes_between_atoms_as_percent_of_their_mean_size": 4.6}, "PBEsol against HSE06": {"on_each_atom's_sign": {"agree": 1, "disagree": 0, "too_close_to_tell": 3}, "on_each_pair's_order": {"agree": 3, "disagree": 0, "too_close_to_tell": 3}, "mean_difference": -0.03, "mean_absolute_difference_as_percent_of_the_mean_size": 12.4, "mean_absolute_difference_in_changes_between_atoms_as_percent_of_their_mean_size": 9.8}}, "PBEsol's initial-state shifts of all the N atoms, with no hole": [{"layer": "GaN", "bonded_to": "three Ga and one Al", "atoms": 12, "mean_eV": -0.25, "range_eV": [-0.38, -0.01]}, {"layer": "GaN", "bonded_to": "four Ga", "atoms": 60, "mean_eV": -0.02, "range_eV": [-0.26, 0.18]}, {"layer": "GaN", "bonded_to": "three Ga and one H", "atoms": 3, "mean_eV": 0.27, "range_eV": [0.17, 0.37]}], "median minutes for one hole on 32 CPUs, with each functional starting from the last one's orbitals": {"PBEsol": 6.5, "r²SCAN": 7.2, "HSE06": 54.7}, "run_times": ["single points of the ground state in VASP, in PBEsol, then r²SCAN, then HSE06 (285 atoms): 4,113 s on 32 vCPUs (AMD EPYC).", "single points with a core hole in VASP, in PBEsol, then r²SCAN, then HSE06, 4 runs (285 atoms): 2,733 to 4,813 s each on 32 vCPUs (AMD EPYC, Intel Xeon)."]}